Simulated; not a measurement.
{"formula": "C8H8Br2CoN2S2", "space_group": "C2/c", "property": "electric field gradients and quadrupole couplings", "method": {"name": "r²SCAN+rVV10", "program": "dft", "known_error": "In our tests on 74 crystals, none a known magnet or with a U, 83 quadrupole couplings lay typically 10% from the measured ones, but small ones can be far off, and in four salts with nearly degenerate d orbitals Fe's Mössbauer splittings were mostly 1.6 to 3 times too large."}, "notes": ["The gradients are for atoms at rest. Vzz is the tensor's principal value of largest size. A coupling is the size of eQVzz/h, for the isotope's tabulated quadrupole moment Q (Stone, IAEA, INDC(NDS)-0833, 2021). A site's number counts its element's sites in the structure's order.", "The gradients are those of the magnetic state, whose order, uneven filling of the orbitals or slight distortion can give a site a gradient or an asymmetry that the structure's symmetry forbids. Where it makes a site's atoms differ, the largest is given. An NQR line leaves out the hyperfine field of that order, which would split it.", "Our tests had no ²H, and no ¹⁴N in a molecule. Where water or a CH₃, NH₃ or NH₄ group turns, a measured coupling is an average, and can be far smaller.", "The remaining notes are on the crystal's structure and ground state.", "Without a U, the gap in r²SCAN+rVV10 of a compound with moments on an open d shell can be several times too narrow.", "r²SCAN+rVV10 can choose the wrong magnetic order, or give one to a crystal that really has none."], "caution": "Some of these results are doubtful; see the notes after them.", "structure": {"cell": {"a": 10.464, "b": 15.94, "c": 7.299, "beta": 103.33}, "sites": [["N", "8f", 0.2496, 0.1562, 0.1246], ["H", "4e", 0, 0.3346, 0.25], ["H", "4e", 0, 0.645, 0.25], ["H", "8f", 0.1619, 0.1854, 0.0756], ["H", "8f", 0.1983, 0.4115, 0.4121], ["H", "8f", 0.1872, 0.3159, 0.7649], ["Co", "4e", 0, 0.8788, 0.25], ["C", "4e", 0, 0.4025, 0.25], ["C", "4e", 0, 0.577, 0.25], ["C", "8f", 0.1112, 0.4457, 0.3421], ["C", "8f", 0.1131, 0.4665, 0.8398], ["C", "8f", 0.2346, 0.4215, 0.9284], ["S", "8f", 0.1505, 0.0285, 0.9055], ["Br", "8f", 0.081, 0.2102, 0.5401]], "relaxed_in": "r²SCAN+rVV10", "starting_structure": "a measured one from the Crystallography Open Database"}, "values": {"sites": {"N": {"Vzz_1e21_V_per_m2": -5.3, "asymmetry": 0.39, "isotope": "14N", "quadrupole_coupling_size_MHz": 2.62, "highest_NQR_line_MHz": 2.22}, "H1": {"Vzz_1e21_V_per_m2": 2.83, "asymmetry": 0.06, "isotope": "2H", "quadrupole_coupling_size_MHz": 0.196, "highest_NQR_line_MHz": 0.15}, "H2": {"Vzz_1e21_V_per_m2": 2.76, "asymmetry": 0.11, "isotope": "2H", "quadrupole_coupling_size_MHz": 0.191, "highest_NQR_line_MHz": 0.149}, "H3": {"Vzz_1e21_V_per_m2": 3.31, "asymmetry": 0.16, "isotope": "2H", "quadrupole_coupling_size_MHz": 0.229, "highest_NQR_line_MHz": 0.181}, "H4": {"Vzz_1e21_V_per_m2": 2.76, "asymmetry": 0.05, "isotope": "2H", "quadrupole_coupling_size_MHz": 0.191, "highest_NQR_line_MHz": 0.145}, "H5": {"Vzz_1e21_V_per_m2": 3.24, "asymmetry": 0.16, "isotope": "2H", "quadrupole_coupling_size_MHz": 0.224, "highest_NQR_line_MHz": 0.177}, "Co": {"Vzz_1e21_V_per_m2": -5.48, "asymmetry": 0.89, "isotope": "59Co", "quadrupole_coupling_size_MHz": 55.6, "highest_NQR_line_MHz": 10.9}, "C1": {"Vzz_1e21_V_per_m2": 3.2, "asymmetry": 0.08}, "C2": {"Vzz_1e21_V_per_m2": 3.03, "asymmetry": 0.08}, "C3": {"Vzz_1e21_V_per_m2": 3.84, "asymmetry": 0.2}, "C4": {"Vzz_1e21_V_per_m2": 1.89, "asymmetry": 0.94}, "C5": {"Vzz_1e21_V_per_m2": 3.75, "asymmetry": 0.38}, "S": {"Vzz_1e21_V_per_m2": 17.6, "asymmetry": 0.46, "isotope": "33S", "quadrupole_coupling_size_MHz": 29.6, "highest_NQR_line_MHz": 15.3}, "Br": {"Vzz_1e21_V_per_m2": 17.4, "asymmetry": 0.17, "Vzz_axis": "towards a neighbouring Co", "isotope": "79Br", "quadrupole_coupling_size_MHz": 130, "highest_NQR_line_MHz": 65.4}}}, "ground_state": {"method": "r²SCAN+rVV10", "program": "dft", "energy_above_hull_meV_per_atom": 226, "magnetic_order": "antiferromagnetic"}, "notes_on_the_results": {"notes": ["By Löwdin's projections, Br's p orbital along the axis of Vzz holds 1.76 electrons, and the two across it 1.91 each on average. These counts move charge from anions to cations, so they compare only between sites with like neighbours, and to about 0.03 electron. In our tests an imbalance of under 0.2 electron followed the gradient poorly.", "Where the asymmetry is near 1, Vzz's sign and axis say little."]}, "run_times": {"this_property": ["r²SCAN+rVV10 single point with electric field gradients (46 atoms, 80 k-points, spin-polarised): 1.9 min on 16 vCPUs (AMD EPYC).", "r²SCAN+rVV10 single point (46 atoms, 80 k-points, spin-polarised): 2.3 min on 16 vCPUs (AMD EPYC).", "Together these used 68 vCPU-minutes."]}}